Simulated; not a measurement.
{"step": "RuCp2* → Ru(cyclo[CCHCHCHCH])(Cp)* + H*", "covered_by": "Al*, 24 in the cell, or 14.9 a nm²", "abbreviations": {"Cp": "cyclopentadienyl, C5H5"}, "face": "RuAl(100)", "about": "Part of a network of reactions for the thermal atomic layer deposition of RuAl on itself. The slab was cut from the crystal at rev-vdW-DF2's lattice (a = 2.993 Å), and is 8.8 Å thick, with its lowest 57% of atoms held and Al outermost. In rev-vdW-DF2 it had the lowest surface energy of 8 endings of 5 low-index faces that aren't polar, each in its smallest cell, at chemical potentials midway between those of the film's equilibria with its two neighbouring solids. In rev-vdW-DF2's tests of this slab with Cl, CO and an adatom, a finer k-mesh than the energies' moved an energy of adsorption by up to 0.02 eV (0.9%), a wider cell (where the site was the same) by 0.02 eV (0.9%), and more held layers by 0.02 eV (1.2%), where the percentages are of those energies' mean size.", "method": "Plane-wave PAW DFT in our DFT code. rev-vdW-DF2 made the structures and vibrations, from starts that learned potentials proposed, and r²SCAN+rVV10, optB88-vdW and RPBE are single points on those structures. optB88-vdW is close kin to rev-vdW-DF2, so their agreement shows little. RPBE has no dispersion, so it binds large fragments too weakly, to the slab and to each other. A star marks what is adsorbed. Energies are electronic, with no zero-point energy unless they say so. PET-MAD ran with D3 dispersion. The slab is Al72Ru54, with its lowest 72 atoms held, in a cell of 1.61 nm² by 30 Å, with a dipole correction. Its k-mesh is 2×2 shifted for structures and 3×3 for energies, which are extrapolated from a Gaussian smearing of 0.2 eV. Each energy had a search for lower electronic states. rev-vdW-DF2's also tested for a magnet, and the other methods have spin only where it found one. In a bond or a structure the slab's atoms are marked (s) and the layer's (l), and z is from the slab's highest atom under the layer alone. Atoms count as bonded within 1.22 times the sum of their covalent radii plus 0.1 Å, and hollows of different stacking aren't told apart. Wavenumbers are with the slab held still, so by the reduced mass the stretch of a bond to one of its atoms is too low, by up to about half where that atom is much the lighter. The layer is held still too, so the stretch of a heavy atom's bond to one of its light atoms can be several times too low. The layer serves as the surface. Its atoms stay near their places in the lowest arrangement found in which all touch the slab, and none of the slab's moves by over about 1.8 Å. Each energy is taken against that layer alone. Whatever the equation names is added to the whole layer. Whether such a layer would form, or last at a process's temperature, isn't tested here. Each reactant and product is at its lowest found, in a cell of its own with the whole layer.", "the_layer_alone_in_rev-vdW-DF2": {"copies_by_their_bonds": {"Al to 4 Al and 1 Ru": 12, "Al to 4 Al": 6, "no bond to the slab": 6}, "contacts_of_bonding_length_between_copies": {"Al–Al": 60}}, "search": "The learned potential PET-MAD began 18 scans and 40 guesses with the bonds half made, and refined the lowest. DFT tried 2 of its lowest paths, and a lower one may exist. Moves between sites are taken to be faster than the step.", "known_errors": ["Against 15 barriers of small molecules on Ru, Rh, Ir and NiAl, derived from measurements (three are those of functionals that match molecular beams, one of them RPBE), the mean absolute error was 0.41 eV (46% of the mean size) in rev-vdW-DF2, 0.50 (55%) in r²SCAN+rVV10, 0.35 (39%) in optB88-vdW and 0.16 (18%) in RPBE. On average rev-vdW-DF2 put the 7 from the gas 0.56 eV (77%) too low, the 5 splittings on the surface 0.29 eV (31%) too low and the 3 recombinations 0.28 eV (22%) too high. In rev-vdW-DF2, 29 differences between them of over 0.2 eV (0.87 on average) were 58% off, and 86% had the right sign. So rev-vdW-DF2 missed our pass mark (0.2 eV and 25%, with differences under 50% off and 85% right in sign). RPBE met it. Trends between faces are barely tested. No measured case had a halogen, a precursor or a large ligand, or was on Mo or a silicide.", "In all 26 whole reactions that were checked against tabulated enthalpies (of metal halides, carbonyls and RuO₄), all four methods put the way from the gaseous precursor to the film too far uphill, by a mean 1.6 to 1.9 eV a molecule (47% to 57% of the mean size). Their spread doesn't show this error, and how it's shared among the steps is unknown.", "That check is of clean faces. Among spectators only two values were checked, water's binding among O on Ru and CO's barrier to burning among O on Rh (with 0.44 of a layer, against the measured 0.5), and the mean absolute error was 0.18 eV (20% of the mean size) in rev-vdW-DF2, 0.33 (37%) in r²SCAN+rVV10, 0.18 (21%) in optB88-vdW and 0.27 (30%) in RPBE. These are too few for a pass.", "A lower arrangement may exist. A fragment that is no step's reactant has seldom had such a start.", "Of 161 random states and tops on covered faces, a search twice as long from another seed found one lower by over 0.1 eV for 29 (18%), by 1.12 eV at most, and only a higher one for 25. It found one for 1 of the 2 that had none.", "In 14 random cases with no spin in the narrower cells, VASP's r²SCAN+rVV10 gave the saddles' heights over their two ends within 0.008 eV of this program's on average (1.0% of their mean size), and 0.04 eV at worst."], "outcome": "The top is a saddle that was converged on DFT's forces, with a negative curvature along its mode. DFT relaxations from its two sides gave the structures before and after it. Those could stop at 0.05 eV/Å, so either may be a shelf and no true minimum. It's the highest point of a path of several stages, not all of which DFT followed.", "top_above_the_free_molecule_eV": {"covered": {"rev-vdW-DF2": 0.34, "r²SCAN+rVV10": 0.24, "optB88-vdW": 0.23, "RPBE": 1.7, "range": "1.47 eV, 234% of their mean size (0.11 eV without RPBE)", "signs": "agree"}, "clean": {"rev-vdW-DF2": 0.43, "r²SCAN+rVV10": 0.44, "optB88-vdW": 0.36, "RPBE": 1.46}}, "rise_of_the_top_from_the_clean_face_eV": {"rev-vdW-DF2": -0.09, "r²SCAN+rVV10": -0.2, "optB88-vdW": -0.13, "RPBE": 0.23, "range": "0.43 eV, 265% of their mean size (0.11 eV without RPBE)", "signs": "differ, but only by RPBE's"}, "in_rev-vdW-DF2": {"apart": {}, "along_the_path": {"before": {"eV_against_the_top_on_the_structures_mesh": -1.35, "parting_C2–H3_Å": 1.12, "bonded": "Ru to 4 Al"}, "top": {"eV_against_the_top_on_the_structures_mesh": 0.0, "parting_C2–H3_Å": 1.65, "bonded": "Ru to 3 Al; C to 1 Al; H to 2 Al"}, "after": {"eV_against_the_top_on_the_structures_mesh": -0.46, "parting_C2–H3_Å": 2.53, "bonded": "Ru to 3 Al; C to 1 Al; H to 2 Al"}}, "at_the_top": {"bonds_to_the_slab_Å": {"Ru1–Al(l)": [2.45, 2.57, 2.59], "C2–Al(l)": [2.08], "H3–Al(l)": [1.84, 1.92]}, "own_bonds_Å": {"Ru1–C2": 2.18, "C2–C4": 1.42, "C4–C6": 1.42, "C6–C8": 1.39, "Ru1–C10": 2.26, "C2–C10": 1.46, "C8–C10": 1.46, "Ru1–C12": 2.21, "Ru1–C14": 2.23, "C12–C14": 1.43, "Ru1–C16": 2.25, "C14–C16": 1.44, "Ru1–C18": 2.28, "C16–C18": 1.43, "Ru1–C20": 2.25, "C12–C20": 1.44, "C18–C20": 1.42}, "bader_charge_e": -2.35, "bader_charges_e": {"Ru1": -0.77, "C2": -0.61, "C4": -0.05, "C6": -0.04, "C8": -0.05, "C10": -0.19, "C12": -0.1, "C14": -0.11, "C16": -0.11, "C18": -0.08, "C20": -0.08}, "work_function_eV": {"the_layer_alone": 4.27, "with_it": 3.88}, "structure_Å": "Ru1 0.00 0.00 4.64; C2 -2.05 0.72 4.78; H3 -2.44 1.33 3.30; C4 -2.90 0.44 5.89; H5 -3.58 -0.40 5.96; C6 -2.59 1.36 6.93; H7 -3.08 1.38 7.91; C8 -1.55 2.19 6.54; H9 -1.16 3.04 7.08; C10 -1.20 1.84 5.16; H11 -1.11 2.72 4.49; C12 1.67 -0.02 6.10; H13 2.27 0.85 6.33; C14 1.94 -1.00 5.09; H15 2.80 -1.00 4.42; C16 0.91 -1.99 5.15; H17 0.84 -2.88 4.52; C18 0.02 -1.65 6.22; H19 -0.88 -2.20 6.51; C20 0.48 -0.43 6.80; H21 -0.01 0.11 7.60; Al(l) 0.57 -0.56 2.18; Al(l) -2.00 -0.53 3.12; Al(l) 0.71 1.92 3.31; Al(l) -1.79 1.89 1.67"}}, "notes": ["In rev-vdW-DF2 the minimum just before the top lies 0.34 eV below the lowest state that the reactant's own search found, so no energy or rate is taken from that state.", "The two faces' tops are bound in unlike ways, so their difference includes a change of path."], "doubts": ["Some of these results are doubtful; see the notes after them."], "notes_on_the_results": {"doubts": ["The layer itself may not last. In rev-vdW-DF2 a structure of it in which a copy rose out of contact with the slab lay 0.27 eV lower, and was set aside."]}, "run_times": ["a search for a fragment's layers with the learned potential PET-MAD (162 atoms): 1,801 s on 16 vCPUs (AMD EPYC).", "anneals by molecular dynamics, and relaxations with a learned potential, and not DFT (150 atoms): 136 s on one shared H100.", "relaxations with a learned potential, and not DFT (150 atoms): 1 s on one shared H100.", "rev-vdW-DF2 relaxation of a slab in our DFT code, 4 runs (150 atoms): 68 to 233 s each on 16 vCPUs (AMD EPYC, Intel Xeon).", "rev-vdW-DF2 single point on a slab in our DFT code, with a search for lower electronic states, 4 runs (150 to 171 atoms): 82 to 651 s each on 16 vCPUs (AMD EPYC, Intel Xeon).", "a search for a fragment's poses with the learned potential PET-MAD (171 atoms): 1,874 s on 16 vCPUs (AMD EPYC).", "a search for a step's saddles with the learned potential PET-MAD (171 atoms): 3,631 s on 16 vCPUs (AMD EPYC).", "rev-vdW-DF2 search for a saddle and its ends in our DFT code, with the learned potential PET-MAD choosing the steps (171 atoms): 5,662 s on 16 vCPUs (Intel Xeon).", "r²SCAN+rVV10 single point on a slab in our DFT code, with a search for lower electronic states, 2 runs (150 to 171 atoms): 490 to 655 s each on 16 vCPUs (Intel Xeon).", "optB88-vdW single point on a slab in our DFT code, with a search for lower electronic states, 2 runs (150 to 171 atoms): 132 to 151 s each on 16 vCPUs (AMD EPYC).", "RPBE single point on a slab in our DFT code, with a search for lower electronic states, 2 runs (150 to 171 atoms): 90 to 228 s each on 16 vCPUs (Intel Xeon).", "rev-vdW-DF2 force constants of an adsorbate by finite differences in our DFT code, 4 runs (171 atoms): 1,354 to 4,518 s each on 16 vCPUs (AMD EPYC, Intel Xeon)."]}